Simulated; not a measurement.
{"formula": "K6Yb3P5S20", "space_group": "C2/c", "property": "relaxed structure and ground state", "method": {"name": "RPBE", "program": "dft", "in_general": "The crystal is relaxed with density functional theory in a plane-wave PAW code, using RPBE, a GGA functional, with spin. DFT starts from a learned potential's guess (PET-MAD or PET-OMat) where that lies near the starting structure, and from the starting structure too where the guess goes far. A few collinear magnetic orders are tried wherever a moment survives, and the relaxation keeps the starting symmetry unless such an order lowers it. All this is at 0 K, for perfectly ordered crystals, without zero-point energy, spin–orbit coupling, a Hubbard U or long-range dispersion forces.", "caveats": ["The ground state's runs didn't search the filling of the open d or f shell, so a state of lower energy, perhaps with a gap, may have been missed."]}, "notes": ["Yb's 4f electrons are in the valence. Functionals often place such levels poorly, and we haven't tested RPBE on them."], "values": {"volume_Å3_per_atom": 32.06, "density_g_per_cm3": 2.36, "formation_energy_eV_per_atom": -0.945, "band_gap_eV": 0.0, "magnetic_order": "ferromagnetic", "net_spin_moment_μB_per_formula_unit": 3.0, "largest_atomic_spin_moment_μB": 0.55}, "structure": {"cell": {"a": 28.394, "b": 13.208, "c": 26.388, "beta": 118.21}, "sites": [["K", "8f", 0.0288, 0.1771, 0.0236], ["K", "8f", 0.068, 0.2096, 0.2316], ["K", "8f", 0.0762, 0.2117, 0.7322], ["K", "8f", 0.1686, 0.3347, 0.5782], ["K", "8f", 0.1754, 0.4165, 0.3578], ["K", "8f", 0.2148, 0.2926, 0.0736], ["Yb", "8f", 0.0133, 0.4867, 0.8789], ["Yb", "8f", 0.1265, 0.011, 0.4374], ["Yb", "8f", 0.234, 0.0285, 0.2419], ["P", "8f", 0.071, 0.2676, 0.4098], ["P", "8f", 0.0804, 0.2564, 0.9089], ["P", "8f", 0.1268, 0.4642, 0.6912], ["P", "8f", 0.1704, -0.0038, 0.5934], ["P", "8f", 0.1789, 0.0226, 0.3357], ["S", "8f", 0.028, 0.1338, 0.388], ["S", "8f", 0.0347, 0.1295, 0.8994], ["S", "8f", 0.0482, 0.3567, 0.4597], ["S", "8f", 0.0536, 0.3546, 0.3372], ["S", "8f", 0.0505, 0.3371, 0.8323], ["S", "8f", 0.0727, 0.3754, 0.6247], ["S", "8f", 0.0803, 0.447, 0.2148], ["S", "8f", 0.079, 0.356, 0.9691], ["S", "8f", 0.0969, 0.0387, 0.5293], ["S", "8f", 0.0999, 0.0178, 0.317], ["S", "8f", 0.1504, 0.2297, 0.4513], ["S", "8f", 0.156, 0.2039, 0.9337], ["S", "8f", 0.1657, 0.1285, 0.1387], ["S", "8f", 0.1739, 0.4527, 0.1664], ["S", "8f", 0.1793, 0.3793, 0.7611], ["S", "8f", 0.1949, 0.1003, 0.7974], ["S", "8f", 0.1966, 0.1513, 0.3019], ["S", "8f", 0.2075, 0.1105, 0.6533], ["S", "8f", 0.2147, 0.0352, 0.0516], ["S", "8f", 0.2246, 0.0208, 0.4239]], "relaxed_in": "RPBE", "starting_structure": "a measured one from the Crystallography Open Database", "before_relaxation": {"space_group": "C2/c", "cell": {"a": 27.12, "b": 12.551, "c": 25.193, "beta": 118.94}, "sites": [["K", "8f", 0.0308, 0.1786, 0.0217], ["K", "8f", 0.0686, 0.2107, 0.2303], ["K", "8f", 0.0722, 0.2054, 0.732], ["K", "8f", 0.1682, 0.3326, 0.577], ["K", "8f", 0.1779, 0.4018, 0.3624], ["K", "8f", 0.2178, 0.2899, 0.0736], ["Yb", "8f", 0.0141, 0.4903, 0.8775], ["Yb", "8f", 0.125, 0.0062, 0.4374], ["Yb", "8f", 0.2327, 0.0302, 0.2434], ["P", "8f", 0.0674, 0.2624, 0.4078], ["P", "8f", 0.0831, 0.2621, 0.9056], ["P", "8f", 0.1267, 0.4623, 0.69], ["P", "8f", 0.1697, 0.0006, 0.5947], ["P", "8f", 0.1773, 0.0278, 0.3362], ["S", "8f", 0.021, 0.1267, 0.3848], ["S", "8f", 0.0341, 0.1338, 0.8969], ["S", "8f", 0.0454, 0.356, 0.4604], ["S", "8f", 0.0503, 0.3509, 0.332], ["S", "8f", 0.0505, 0.3483, 0.8263], ["S", "8f", 0.0679, 0.3733, 0.6204], ["S", "8f", 0.0821, 0.4445, 0.2177], ["S", "8f", 0.0863, 0.3658, 0.9706], ["S", "8f", 0.0935, 0.0479, 0.5278], ["S", "8f", 0.0951, 0.0302, 0.3158], ["S", "8f", 0.1503, 0.2248, 0.4515], ["S", "8f", 0.1599, 0.2024, 0.9277], ["S", "8f", 0.163, 0.1311, 0.1393], ["S", "8f", 0.1736, 0.4496, 0.1634], ["S", "8f", 0.1819, 0.3695, 0.7601], ["S", "8f", 0.1911, 0.1003, 0.7954], ["S", "8f", 0.1958, 0.1628, 0.3013], ["S", "8f", 0.2087, 0.1166, 0.6585], ["S", "8f", 0.2154, 0.0325, 0.0523], ["S", "8f", 0.2264, 0.0249, 0.4279]]}}, "measured": ["The calculation began from the structure of COD 4112969 (Journal of the American Chemical Society, 2004, doi:10.1021/ja0474648)."], "notes_on_the_results": {"notes": ["Relaxed K₆Yb₃P₅S₂₀: space group C2/c, 136 atoms in the primitive cell, 32.06 Å³ per atom, 2.36 g/cm³", "Neighbours: K1 and K3 have 7 S at 3.32 to 3.68 Å. K2 has 6 S at 3.20 to 3.60 Å. K4 has 7 S at 3.38 to 3.64 Å [1 more S at 4.31 Å]. K5 has 7 S at 3.29 to 3.96 Å [1 more S at 4.62 Å]. K6 has 8 S at 3.44 to 3.81 Å [1 more S at 4.56 Å]. Yb1 and Yb3 have 6 S at 2.78 to 2.85 Å. Yb2 has 8 S at 2.90 to 2.97 Å. P1, P2, P3, P4 and P5 have 4 S at 2.05 to 2.09 Å. S1, S2, S3, S5, S6, S7, S8, S9, S11, S12, S13, S15, S16, S18, S19 and S20 have 1 P at 2.05 to 2.08 Å, 1 Yb at 2.78 to 2.97 Å and 2 K at 3.20 to 3.79 Å. S4 and S17 have 1 P at 2.08 to 2.09 Å, 1 Yb at 2.80 to 2.85 Å and 3 K at 3.31 to 3.96 Å. S10 has 1 P at 2.06 Å, 1 Yb at 2.90 Å and 2 K at 3.22 and 3.64 Å. S14 has 1 P at 2.06 Å, 1 Yb at 2.78 Å and 2 K at 3.61 and 3.81 Å. The shortest K–P distance is 3.92 Å.", "DFT ends in this structure both from the starting structure and from a learned potential's guess.", "Formation energy: −0.945 eV per atom, from bcc K (space group Im-3m), fcc Yb (space group Fm-3m), black P (space group Cmce; measured enthalpies usually start from red P or else from white P, which lies higher) and orthorhombic S₈ (space group Fddd).", "Magnetism: undecided, since a doubled cell would be over our limit of 160 atoms, and so no order that alternates from cell to cell was tried. The results here are for the lowest order that was found without doubling the cell, which is ferromagnetic, with a net moment of 3.00 μB per formula unit (μ₀M = 0.032 T). There too, the lowest states are too close to rank with confidence. The moments within atomic spheres, whose radii are about 0.4 of each atom's shortest bond and so grow with it, are Yb1 0.54, Yb2 0.55, Yb3 0.55, S1 0.03, S2 0.06, S5 0.05, S8 0.04, S9 0.04, S12 0.07, S16 0.04, S18 0.04, S19 0.07, S20 0.04 μB.", "This is the lowest state found from 30 collinear starts (30 more did not converge). On the structure relaxed from parallel spins, rougher runs with fewer k-points give the states these energies in meV per Yb, by the share of pairs that are opposed: parallel, 0; all of Yb1–Yb1 at 6.48 Å, all of Yb3–Yb3 at 6.65 Å, all of Yb1–Yb1 at 6.79 Å and none of Yb2–Yb3 at 7.14 Å, +0.4; none of Yb1–Yb1 at 6.48 Å, none of Yb3–Yb3 at 6.65 Å, all of Yb1–Yb1 at 6.79 Å and none of Yb2–Yb3 at 7.14 Å, +2.5. With the full k-points, and relaxed only where that promised a gain, the best other state lies 0.4 meV per Yb higher. The list leaves out further states, from +3.5 up.", "Band gap (RPBE): none, or under 0.05 eV. Its Fermi level lies about 0.1 eV below a gap of about 2.6 eV, with 12 holes between them for every 136 atoms. The density of states at the Fermi level, averaged over about 0.1 eV, is 0.83 per eV per atom. Its spin polarisation is 93%, in favour of the minority spin. It is a half-metal: the majority spin has a gap of 2.80 eV, with the Fermi level 0.12 eV above the gap's lower edge. But the average reaches an edge of that gap, so the polarisation isn't a half-metal's 100% in the other spin, and the crystal may only be near one."]}, "run_times": {"this_calculation": ["The learned potential PET-MAD, first guess at the structure, which DFT may not use (136 atoms): 44 s on 4 vCPUs (AMD EPYC).", "RPBE single point, with its SCF unconverged, 86 runs (136 atoms, spin-polarised): from 13 min (3 k-points) to 9.4 h (12 k-points, light settings) on 16 vCPUs, summing to 266 h.", "RPBE single point, with its SCF unconverged, 4 runs (136 atoms, 24 k-points, spin-polarised): 36 min to 2.9 h each on 32 vCPUs, summing to 7.3 h.", "RPBE single point, 19 runs (136 atoms, spin-polarised): from 57 min to 4.0 h (both of those: 24 k-points) on 32 vCPUs, summing to 39 h.", "RPBE single point, 17 runs (136 atoms): from 7.0 min (12 k-points, light settings) to 4.1 h (12 k-points, spin-polarised, light settings) on 16 vCPUs, summing to 27 h.", "RPBE relaxation, with its SCF unconverged, 2 runs (136 atoms, spin-polarised): 42 min (9 k-points) and 66 min (12 k-points) on 16 vCPUs.", "RPBE relaxation, 2 runs (136 atoms, spin-polarised): 3.5 h (9 k-points, 8 steps) and 9.7 h (12 k-points, 10 steps) on 32 vCPUs (AMD EPYC).", "RPBE single point, out of memory, 45 runs (136 atoms, spin-polarised): from 1 s to 6 s (both of those: 12 k-points, light settings) on 32 vCPUs, summing to 96 s.", "RPBE single point with band energies, with its SCF unconverged (136 atoms, 24 k-points, bands at 49 k-points, spin-polarised): 62 min on 32 vCPUs (Intel Xeon).", "RPBE single point with band energies, 2 runs (136 atoms, 24 k-points, spin-polarised): 44 min (bands at 36 k-points) and 57 min (bands at 49 k-points) on 32 vCPUs (AMD EPYC).", "Together these used 6713 vCPU-hours."]}}